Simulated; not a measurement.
{"material": "amorphous Hf₄₆La₃₉Zr₁₅ oxide", "family": "amorphous high-κ oxides", "design": {"base": "Hf", "second": "Zr", "second_percent": 15, "third": "La", "third_percent": 39, "fourth": null, "fourth_percent": 0, "nitrogen": 0}, "nominal_atomic_percent": {"Hf": 16.4, "La": 13.9, "O": 64.35, "Zr": 5.35}, "method": "One cell of this glass, which learned potentials quenched from the melt and DFT then relaxed. One cell's values scatter about the glass's. Springs kept the hot anions from pairing. So fast a quench leaves more disorder than a real glass has, and the composition may really crystallise or unmix. VASP then calculated the cells in r²SCAN+rVV10 at one k-point, without spin. A cell counts as relaxed if no force is over 0.15 eV/Å. A learned potential proposes how the ions follow a strain or a field, and directions in which it slides are pinned. That can leave one cell's modulus a fifth too high. The moduli are Voigt's averages, an upper bound. Neighbours are counted within 1.32 times the cation's usual distance to its three nearest anions, and their means are over the cations. The mean bond length averages each kind of bond's median. The formation energy is from the elements' crystals and molecules, whose runs had their own cutoff and k-meshes, with no correction. The electrons' responses are plain r²SCAN's. The spectrum is of independent electrons on a finer mesh, with the empty bands raised by HSE06's shift. Tauc's line is fitted where α is 30,000 to 200,000 per cm, and no gap is given where it ends well below the cells' lowest transitions. The index is at 633 nm, from ε∞ in a finite field, with that spectrum's dispersion.", "check_against_measurements": {"summary": "Against measurements on dense films and bulk glasses of oxides and oxynitrides, this method's mean error, and its root-mean-square error in a change, were: density 1% low and 5% (45 cases); Young's modulus 18% low and 21% (29 cases); index 1% high and 3% (34 cases); dielectric constant κ 3% low and 37% (76 cases); Tauc gap 13% low and 23% (31 cases, and 1 with no value). Over amorphous materials of all sorts, they were 1% high and 2% for 50 bond lengths, and 1% high and 13% for 53 coordination numbers. No formation energy or thermal conductivity was compared.", "properties": {"density": {"bar": "met", "least_change_taken_as_resolved": "12%"}, "Young's modulus": {"bar": "missed, with an error in a change of 21% (23% among films), against a bar of 11% and 64% for predicting no change", "least_change_taken_as_resolved": "26%"}, "refractive index": {"bar": "missed, with an error in a change of 4.1% among films, against a bar of 3.5% and 19% for predicting no change", "least_change_taken_as_resolved": "7%"}, "dielectric constant κ": {"bar": "missed, with an error in a change of 37% (45% among films), against a bar of 15% and 90% for predicting no change", "least_change_taken_as_resolved": "57%"}, "Tauc gap": {"bar": "missed, with an error in a change of 23%, against a bar of 9% and 39% for predicting no change", "least_change_taken_as_resolved": "26%"}, "mean bond length": {"bar": "missed, with an error in a change of 2.7% among films, against a bar of 2% and 22% for predicting no change", "least_change_taken_as_resolved": "4%"}, "mean coordination number": {"bar": "missed, with an error in a change of 13% (15% among films), against a bar of 10% and 69% for predicting no change", "least_change_taken_as_resolved": "17%"}}}, "known_limit": "In the comparison with measurements, five of nine films with much La or Zr had a calculated κ of 1.6 to 1.8 times the measured one, though two of LaLuO₃ had a third too little. So a rise in κ that comes from adding either may not be real.", "atoms_in_the_cell": {"Hf": 17, "La": 14, "O": 65, "Zr": 5}, "density_g_per_cm3": 7.481, "youngs_modulus_gpa": 111.483, "mean_coordination": 6.611, "mean_bond_length_angstrom": 2.283, "formation_energy_ev_per_atom": -3.756, "static_dielectric_constant": 21.638, "refractive_index": 2.071, "tauc_gap_ev": 5.19, "bulk_modulus_gpa": 117.437, "shear_modulus_gpa": 41.543, "electronic_dielectric_constant": 4.163, "hse06_gap_between_levels_at_gamma_ev": 5.074, "failures": [], "structure_from_the_learned_potential": {"cubic_cell_side_angstrom": 11.302, "positions_angstrom": {"Hf": [[3.524, 10.48, 3.993], [6.945, 9.894, 1.744], [4.768, 5.175, 3.904], [7.855, 9.936, 7.716], [9.966, 10.496, 4.806], [6.726, 10.011, 4.725], [8.457, 1.605, 0.412], [2.996, 4.285, 1.321], [3.606, 7.714, 1.354], [7.635, 6.266, 8.594], [0.681, 2.387, 7.043], [10.611, 0.64, 9.469], [2.174, 4.894, 6.361], [7.155, 6.783, 4.981], [1.521, 10.604, 6.901], [5.765, 8.312, 10.328], [5.837, 0.322, 9.597]], "La": [[10.334, 4.225, 1.92], [11.277, 10.744, 1.429], [6.834, 5.117, 0.653], [8.216, 2.023, 3.872], [4.354, 1.825, 6.154], [4.838, 1.432, 1.667], [1.169, 8.017, 4.156], [4.515, 8.329, 6.967], [3.456, 5.955, 9.492], [10.079, 4.978, 5.848], [1.406, 1.978, 3.596], [2.877, 2.031, 9.788], [7.508, 2.716, 7.93], [11.071, 7.717, 7.983]], "O": [[9.208, 6.953, 4.566], [6.966, 10.028, 10.879], [1.314, 9.292, 8.467], [9.883, 3.028, 7.335], [5.005, 10.609, 5.627], [2.026, 8.769, 0.466], [1.712, 10.926, 3.092], [9.426, 2.331, 9.97], [2.904, 11.221, 8.278], [3.668, 4.094, 5.151], [5.463, 10.531, 3.101], [0.641, 4.564, 7.768], [3.812, 8.468, 9.618], [4.815, 3.818, 2.188], [11.216, 6.911, 2.133], [2.654, 3.097, 7.469], [1.196, 6.727, 9.46], [2.416, 6.142, 0.47], [9.513, 11.138, 11.092], [5.98, 9.702, 8.573], [1.904, 1.048, 5.868], [8.281, 10.782, 5.98], [11.252, 0.504, 7.513], [6.588, 1.734, 10.769], [10.697, 8.351, 10.689], [0.786, 3.531, 5.377], [8.764, 9.047, 1.288], [10.252, 1.646, 1.624], [9.524, 3.781, 4.036], [1.343, 4.053, 2.41], [11.244, 9.409, 5.993], [10.991, 4.98, 11.02], [5.718, 6.955, 8.638], [3.272, 8.676, 3.086], [10.608, 9.282, 3.311], [6.715, 2.295, 5.712], [4.089, 0.014, 10.705], [8.248, 10.711, 3.562], [6.733, 5.318, 3.668], [0.928, 0.015, 10.544], [9.673, 5.72, 8.435], [7.197, 0.597, 1.672], [0.813, 6.351, 5.696], [0.588, 2.378, 9.192], [2.634, 9.463, 5.593], [7.568, 7.349, 10.57], [7.141, 8.372, 3.429], [7.355, 4.581, 9.607], [7.614, 5.661, 6.624], [9.637, 10.211, 8.77], [6.904, 8.578, 6.186], [4.975, 6.629, 0.07], [10.515, 0.969, 4.441], [3.609, 4.003, 10.673], [5.1, 6.795, 5.116], [5.125, 1.771, 8.423], [8.689, 6.033, 1.617], [3.554, 6.072, 2.646], [5.245, 8.918, 0.996], [7.569, 0.489, 8.468], [2.782, 2.21, 1.097], [8.568, 8.144, 8.423], [3.781, 1.234, 3.786], [8.074, 3.257, 1.475], [3.2, 6.344, 7.211]], "Zr": [[8.912, 9.096, 10.473], [10.582, 4.088, 9.23], [2.501, 9.951, 9.993], [0.581, 6.846, 0.045], [9.325, 7.588, 2.627]]}}, "structure_relaxed_by_dft": {"cubic_cell_side_angstrom": 11.285, "positions_angstrom": {"Hf": [[3.522, 10.456, 3.992], [6.944, 9.891, 1.742], [4.768, 5.157, 3.9], [7.843, 9.923, 7.698], [9.943, 10.476, 4.79], [6.715, 9.984, 4.71], [8.451, 1.612, 0.412], [3.0, 4.29, 1.317], [3.605, 7.706, 1.353], [7.639, 6.264, 8.59], [0.673, 2.384, 7.033], [10.583, 0.646, 9.459], [2.162, 4.884, 6.347], [7.143, 6.758, 4.995], [1.512, 10.587, 6.89], [5.762, 8.292, 10.318], [5.839, 0.317, 9.577]], "La": [[10.314, 4.227, 1.914], [11.261, 10.72, 1.427], [6.813, 5.088, 0.658], [8.187, 2.033, 3.861], [4.337, 1.82, 6.149], [4.829, 1.428, 1.639], [1.162, 8.01, 4.128], [4.497, 8.321, 6.962], [3.456, 5.953, 9.476], [10.059, 4.965, 5.842], [1.414, 1.983, 3.587], [2.866, 2.028, 9.776], [7.471, 2.739, 7.931], [11.074, 7.705, 7.946]], "O": [[9.185, 6.935, 4.579], [6.957, 10.019, 10.861], [1.349, 9.26, 8.444], [9.861, 3.016, 7.324], [4.991, 10.579, 5.624], [2.021, 8.764, 0.47], [1.698, 10.879, 3.097], [9.403, 2.346, 9.96], [2.897, 11.217, 8.266], [3.643, 4.076, 5.128], [5.451, 10.511, 3.092], [0.632, 4.552, 7.75], [3.811, 8.451, 9.615], [4.824, 3.814, 2.174], [11.194, 6.898, 2.129], [2.65, 3.106, 7.473], [1.185, 6.701, 9.448], [2.414, 6.139, 0.477], [9.484, 11.137, 11.074], [5.974, 9.683, 8.569], [1.908, 1.043, 5.862], [8.268, 10.763, 5.957], [11.236, 0.5, 7.511], [6.582, 1.734, 10.753], [10.699, 8.37, 10.689], [0.781, 3.525, 5.367], [8.746, 9.031, 1.28], [10.252, 1.658, 1.613], [9.519, 3.766, 4.03], [1.345, 4.06, 2.399], [11.223, 9.402, 5.978], [10.956, 4.985, 11.004], [5.709, 6.928, 8.626], [3.276, 8.66, 3.081], [10.574, 9.258, 3.298], [6.68, 2.306, 5.692], [4.092, 0.015, 10.692], [8.225, 10.692, 3.534], [6.736, 5.296, 3.675], [0.922, 0.009, 10.518], [9.665, 5.726, 8.407], [7.185, 0.609, 1.67], [0.814, 6.35, 5.678], [0.572, 2.375, 9.183], [2.626, 9.44, 5.589], [7.568, 7.338, 10.538], [7.145, 8.35, 3.433], [7.374, 4.571, 9.603], [7.592, 5.623, 6.63], [9.618, 10.207, 8.763], [6.897, 8.559, 6.181], [4.978, 6.608, 0.076], [10.517, 0.959, 4.428], [3.619, 3.998, 10.657], [5.085, 6.781, 5.105], [5.122, 1.774, 8.413], [8.661, 6.03, 1.609], [3.563, 6.066, 2.644], [5.252, 8.891, 1.003], [7.568, 0.493, 8.449], [2.771, 2.214, 1.094], [8.573, 8.135, 8.399], [3.771, 1.226, 3.774], [8.055, 3.248, 1.497], [3.192, 6.333, 7.196]], "Zr": [[8.905, 9.079, 10.448], [10.555, 4.091, 9.224], [2.501, 9.941, 9.984], [0.578, 6.85, 0.053], [9.29, 7.575, 2.633]]}}, "run_times": ["melt and quench on the learned potential PET-MAD-S 1.6 (with VASP's single points, to correct its pressure), 6 runs (98 to 101 atoms): 7,805 to 9,908 s each on 4 vCPUs (AMD EPYC).", "r²SCAN+rVV10 relaxation in VASP, 6 runs (98 to 101 atoms): 660 to 3,891 s each on 16 vCPUs (AMD EPYC).", "r²SCAN response to a field in VASP, 4 runs (98 to 101 atoms): 1,568 to 4,374 s each on 16 vCPUs (AMD EPYC, Intel Xeon).", "r²SCAN+rVV10 force constants in VASP, 4 runs (98 to 101 atoms): 1,112 to 2,209 s each on 16 vCPUs (AMD EPYC, Intel Xeon).", "r²SCAN+rVV10 elastic constants in VASP, 6 runs (98 to 101 atoms): 1,447 to 4,854 s each on 16 vCPUs (AMD EPYC, Intel Xeon).", "HSE06 levels in VASP, 4 runs (98 to 101 atoms): 325 to 510 s each on 16 vCPUs (AMD EPYC, Intel Xeon).", "r²SCAN optical spectrum in VASP, 4 runs (98 to 101 atoms): 1,186 to 1,533 s each on 16 vCPUs (AMD EPYC, Intel Xeon)."]}